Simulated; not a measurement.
{"formula": "Co9Si4B2", "space_group": "I-42m", "property": "surface energy and work function", "of": {"face": "(1 1 0)", "terminations": ["2 Co, with Si at 0.56 Å beneath it as cut", "CoSi2, with 2 Co at 1.30 Å beneath it as cut"]}, "method": {"name": "r²SCAN on a slab", "program": "dft", "known_error": "In our r²SCAN tests on four faces of Fe and Ni, work functions were 0.25 to 1.0 eV too low, and Fe's mean surface energy matched measurement; other magnets' are untested."}, "notes": ["The slab was started in the crystal's magnetic order, and no other was tried at the face.", "The surface stress is rough: in our test on one face of a metal, it went from 0.8 to 1.9 N/m with the mesh and the thickness.", "The moments are sizes, for each element's outermost atoms, however deep those lie. Each is within a sphere whose radius is about 0.4 of its atom's shortest bond, so a change in that bond at the face changes the value by that alone.", "The cut breaks 36.2 Co–Si (2.22 to 2.61 Å) and 24.1 Co–Co (2.61 to 2.77 Å) bonds per nm², for the two new faces together.", "The slab's two sides differ, so its energy and stress are their means, and any pair of numbers is in the order of the terminations.", "The slab is bare and stoichiometric. A learned potential (PET-OMat) chose its cut and starting positions, from which r²SCAN relaxed it, with its middle held. A reconstruction may have been missed, and no other thickness was tried.", "The remaining notes are on the crystal's structure and ground state.", "r²SCAN can give a metal moments that are too large, or that the real one lacks, and can choose the wrong order."], "structure": {"cell": {"a": 8.479, "c": 4.151}, "sites": [["Co", "2a", 0, 0, 0], ["Co", "16j", 0.0774, 0.2947, 0.2437], ["Si", "8i", 0.1553, 0.1553, 0.7068], ["B", "4c", 0, 0.5, 0]], "relaxed_in": "r²SCAN", "starting_structure": "a calculated one, made by putting other elements into a structure from the Materials Project or the Crystallography Open Database and relaxing it with the learned potential PET-OMat", "slab": {"atoms": 30, "thickness_A": 12.0, "surface_cell": {"a": 4.15, "b": 6.34, "gamma": 70.9}}}, "values": {"mean_surface_energy_J_per_m2": 2.43, "work_function_eV": [4.7, 4.85], "mean_tensile_surface_stress_averaged_over_directions_N_per_m": 2.2, "outer_atoms_move_out_from_slab_middle_A": [{"Co": -0.12}, {"Co": -0.12, "Si": -0.02}], "moment_within_spheres_of_topmost_atoms_μB": [{"Co": 1.42}, {"Co": 1.02}], "their_moment_within_spheres_in_the_crystal_μB": [{"Co": 0.85}, {"Co": 0.39}]}, "ground_state": {"method": "r²SCAN", "program": "dft", "energy_above_hull_meV_per_atom": 0, "magnetic_order": "ferromagnetic"}, "notes_on_the_results": {"notes": ["Another cut of this face gives 2.41 J/m²."]}, "run_times": {"this_property": ["The learned potential PET-OMat, first guess at the structure, which DFT may not use (15 atoms): 11 s on 4 vCPUs (Intel Xeon).", "The learned potential PET-OMat, screening and relaxations of candidate slabs, 3 runs (at most 96 atoms): from 1.8 min (1 face) to 3.8 min (12 faces) on 16 vCPUs (AMD EPYC), summing to 7.3 min.", "r²SCAN relaxation in a fixed cell, 2 runs (spin-polarised, cell with vacuum): 2.0 min (45 atoms, 45 k-points, 5 steps) and 4.8 min (75 atoms, 25 k-points, 9 steps) on 16 vCPUs (AMD EPYC).", "r²SCAN single point, 2 runs (spin-polarised, cell with vacuum): 3.7 min (45 atoms, 98 k-points) and 4.9 min (75 atoms, 49 k-points) on 16 vCPUs (AMD EPYC).", "r²SCAN single point, 5 runs (spin-polarised): from 2.0 min (15 atoms, 1,568 k-points) to 6.6 min (75 atoms, 49 k-points, cell with vacuum) on 16 vCPUs, summing to 20 min.", "r²SCAN single point, 2 runs (spin-polarised): 10 s (15 atoms, 2,156 k-points) and 11 s (60 atoms, 70 k-points, cell with vacuum) on one H100 GPU.", "r²SCAN relaxation in a fixed cell, 2 runs (spin-polarised, cell with vacuum): 2.3 min (30 atoms, 81 k-points, 5 steps) and 5.0 min (75 atoms, 25 k-points, 6 steps) on 16 vCPUs.", "r²SCAN relaxation in a fixed cell (60 atoms, 36 k-points, spin-polarised, cell with vacuum, 5 steps): 14 s on one H100 GPU.", "Together these used 13 vCPU-hours and 34 s of an H100.", "These runs were for 5 cuts of its faces together."]}}